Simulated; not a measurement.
{"series": "dissociative adsorption, as the site changes (reaction: SiH₂Cl₂(g) → SiHCl₂* + H*; crystal: Ge; face: (001)-2×1; cover of the other sites: none)", "what_changes": "the site", "about": "These values are gathered from the members' own records, and the series may have further members that aren't given here. A pair of members is compared in the methods that have both. The methods disagree on it if two put it in opposite orders, each by more than any stated margin, and it's otherwise too close to tell if one is within that margin. Signs are counted likewise. A percentage is null where the mean size is within the margin. Agreement between methods doesn't show that they're right.", "quantities": [{"quantity": "the barrier from the lowest earlier minimum on the surface to the saddle, in eV", "methods_and_checks": ["Plane-wave PAW DFT on slabs in the DFT code, with no zero-point terms. A learned potential proposed the structures, r²SCAN+rVV10 converged them, and any other method is a single point on those. This sort of step missed our check against measurements. Against 3 measured activation energies of hydrides' and HCl's sticking on Si(001) and Ge(001), with zero-point terms added and the lowest of our mechanisms for each, r²SCAN+rVV10 was off by 0.33 eV on average (98% of their mean size), and too low in each. On the same structures the error was 0.26 eV (77%) in HSE06-D3(BJ), 0.21 eV (62%) in rev-vdW-DF2, 0.19 eV (57%) in RPBE. An apparent activation energy of sticking is only a rough measure of the saddle's energy from the gas. RPBE has no dispersion term, so can put a state that dispersion binds, as it does a large adsorbed molecule, far too high. The methods' agreement is therefore also counted without it."], "members": [{"member": "at neighbouring atoms of two dimers in one row (bare Ge and bare Ge)", "r²SCAN+rVV10": 0.52, "HSE06-D3(BJ)": 0.64, "rev-vdW-DF2": 0.5, "RPBE": 0.28}, {"member": "at the two atoms of one dimer (bare Ge and bare Ge)", "r²SCAN+rVV10": 0.49, "HSE06-D3(BJ)": 0.58, "rev-vdW-DF2": 0.61, "RPBE": 0.58}], "agreement": {"margin": 0.03, "all methods but RPBE": {"on_each_member's_sign": {"agree": 2, "disagree": 0}, "on_each_pair's_order": {"agree": 0, "disagree": 1}}, "all methods": {"on_each_member's_sign": {"agree": 2, "disagree": 0}, "on_each_pair's_order": {"agree": 0, "disagree": 1}}, "HSE06-D3(BJ) against r²SCAN+rVV10": {"on_each_member's_sign": {"agree": 2, "disagree": 0}, "on_each_pair's_order": {"agree": 0, "disagree": 0, "too_close_to_tell": 1}, "mean_difference": 0.105, "mean_absolute_difference_as_percent_of_the_mean_size": 20.8, "mean_absolute_difference_in_changes_between_members_as_percent_of_their_mean_size": 100.0}, "rev-vdW-DF2 against r²SCAN+rVV10": {"on_each_member's_sign": {"agree": 2, "disagree": 0}, "on_each_pair's_order": {"agree": 0, "disagree": 0, "too_close_to_tell": 1}, "mean_difference": 0.05, "mean_absolute_difference_as_percent_of_the_mean_size": 13.9, "mean_absolute_difference_in_changes_between_members_as_percent_of_their_mean_size": 466.7}, "RPBE against r²SCAN+rVV10": {"on_each_member's_sign": {"agree": 2, "disagree": 0}, "on_each_pair's_order": {"agree": 0, "disagree": 0, "too_close_to_tell": 1}, "mean_difference": -0.075, "mean_absolute_difference_as_percent_of_the_mean_size": 32.7, "mean_absolute_difference_in_changes_between_members_as_percent_of_their_mean_size": 1100.0}}}, {"quantity": "the largest rise on the whole way from the reactants to the products, any desorption included, in eV", "methods_and_checks": ["Plane-wave PAW DFT on slabs in the DFT code, with no zero-point terms. A learned potential proposed the structures, r²SCAN+rVV10 converged them, and any other method is a single point on those. This sort of step missed our check against measurements. Against 3 measured activation energies of hydrides' and HCl's sticking on Si(001) and Ge(001), with zero-point terms added and the lowest of our mechanisms for each, r²SCAN+rVV10 was off by 0.33 eV on average (98% of their mean size), and too low in each. On the same structures the error was 0.26 eV (77%) in HSE06-D3(BJ), 0.21 eV (62%) in rev-vdW-DF2, 0.19 eV (57%) in RPBE. An apparent activation energy of sticking is only a rough measure of the saddle's energy from the gas. RPBE has no dispersion term, so can put a state that dispersion binds, as it does a large adsorbed molecule, far too high. The methods' agreement is therefore also counted without it."], "members": [{"member": "at neighbouring atoms of two dimers in one row (bare Ge and bare Ge)", "r²SCAN+rVV10": 0.52, "HSE06-D3(BJ)": 0.64, "rev-vdW-DF2": 0.5, "RPBE": 0.68}, {"member": "at the two atoms of one dimer (bare Ge and bare Ge)", "r²SCAN+rVV10": 0.49, "HSE06-D3(BJ)": 0.58, "rev-vdW-DF2": 0.61, "RPBE": 0.73}], "agreement": {"margin": 0.03, "all methods but RPBE": {"on_each_member's_sign": {"agree": 2, "disagree": 0}, "on_each_pair's_order": {"agree": 0, "disagree": 1}}, "all methods": {"on_each_member's_sign": {"agree": 2, "disagree": 0}, "on_each_pair's_order": {"agree": 0, "disagree": 1}}, "HSE06-D3(BJ) against r²SCAN+rVV10": {"on_each_member's_sign": {"agree": 2, "disagree": 0}, "on_each_pair's_order": {"agree": 0, "disagree": 0, "too_close_to_tell": 1}, "mean_difference": 0.105, "mean_absolute_difference_as_percent_of_the_mean_size": 20.8, "mean_absolute_difference_in_changes_between_members_as_percent_of_their_mean_size": 100.0}, "rev-vdW-DF2 against r²SCAN+rVV10": {"on_each_member's_sign": {"agree": 2, "disagree": 0}, "on_each_pair's_order": {"agree": 0, "disagree": 0, "too_close_to_tell": 1}, "mean_difference": 0.05, "mean_absolute_difference_as_percent_of_the_mean_size": 13.9, "mean_absolute_difference_in_changes_between_members_as_percent_of_their_mean_size": 466.7}, "RPBE against r²SCAN+rVV10": {"on_each_member's_sign": {"agree": 2, "disagree": 0}, "on_each_pair's_order": {"agree": 0, "disagree": 0, "too_close_to_tell": 1}, "mean_difference": 0.2, "mean_absolute_difference_as_percent_of_the_mean_size": 39.6, "mean_absolute_difference_in_changes_between_members_as_percent_of_their_mean_size": 266.7}}}, {"quantity": "the saddle's energy from the gas, in eV", "methods_and_checks": ["Plane-wave PAW DFT on slabs in the DFT code, with no zero-point terms. A learned potential proposed the structures, r²SCAN+rVV10 converged them, and any other method is a single point on those. This sort of step missed our check against measurements. Against 3 measured activation energies of hydrides' and HCl's sticking on Si(001) and Ge(001), with zero-point terms added and the lowest of our mechanisms for each, r²SCAN+rVV10 was off by 0.33 eV on average (98% of their mean size), and too low in each. On the same structures the error was 0.26 eV (77%) in HSE06-D3(BJ), 0.21 eV (62%) in rev-vdW-DF2, 0.19 eV (57%) in RPBE. An apparent activation energy of sticking is only a rough measure of the saddle's energy from the gas. RPBE has no dispersion term, so can put a state that dispersion binds, as it does a large adsorbed molecule, far too high. The methods' agreement is therefore also counted without it."], "members": [{"member": "at neighbouring atoms of two dimers in one row (bare Ge and bare Ge)", "r²SCAN+rVV10": -0.02, "HSE06-D3(BJ)": -0.07, "rev-vdW-DF2": 0.07, "RPBE": 0.68}, {"member": "at the two atoms of one dimer (bare Ge and bare Ge)", "r²SCAN+rVV10": 0.05, "HSE06-D3(BJ)": -0.01, "rev-vdW-DF2": 0.21, "RPBE": 0.73}], "agreement": {"margin": 0.03, "all methods but RPBE": {"on_each_member's_sign": {"agree": 0, "disagree": 1, "too_close_to_tell": 1}, "on_each_pair's_order": {"agree": 1, "disagree": 0}}, "all methods": {"on_each_member's_sign": {"agree": 0, "disagree": 1, "too_close_to_tell": 1}, "on_each_pair's_order": {"agree": 1, "disagree": 0}}, "HSE06-D3(BJ) against r²SCAN+rVV10": {"on_each_member's_sign": {"agree": 0, "disagree": 0, "too_close_to_tell": 2}, "on_each_pair's_order": {"agree": 1, "disagree": 0}, "mean_difference": -0.055, "mean_absolute_difference_as_percent_of_the_mean_size": 157.1, "mean_absolute_difference_in_changes_between_members_as_percent_of_their_mean_size": 14.3}, "rev-vdW-DF2 against r²SCAN+rVV10": {"on_each_member's_sign": {"agree": 1, "disagree": 0, "too_close_to_tell": 1}, "on_each_pair's_order": {"agree": 1, "disagree": 0}, "mean_difference": 0.125, "mean_absolute_difference_as_percent_of_the_mean_size": 357.1, "mean_absolute_difference_in_changes_between_members_as_percent_of_their_mean_size": 100.0}, "RPBE against r²SCAN+rVV10": {"on_each_member's_sign": {"agree": 1, "disagree": 0, "too_close_to_tell": 1}, "on_each_pair's_order": {"agree": 1, "disagree": 0}, "mean_difference": 0.69, "mean_absolute_difference_as_percent_of_the_mean_size": 1971.4, "mean_absolute_difference_in_changes_between_members_as_percent_of_their_mean_size": 28.6}}}, {"quantity": "the adsorption energy, in eV", "methods_and_checks": ["Plane-wave PAW DFT on slabs in the DFT code, with no zero-point terms. A learned potential proposed the structures, r²SCAN+rVV10 converged them, and any other method is a single point on those. This sort of step missed our check against measurements. Against 3 measured activation energies of hydrides' and HCl's sticking on Si(001) and Ge(001), with zero-point terms added and the lowest of our mechanisms for each, r²SCAN+rVV10 was off by 0.33 eV on average (98% of their mean size), and too low in each. On the same structures the error was 0.26 eV (77%) in HSE06-D3(BJ), 0.21 eV (62%) in rev-vdW-DF2, 0.19 eV (57%) in RPBE. An apparent activation energy of sticking is only a rough measure of the saddle's energy from the gas. RPBE has no dispersion term, so can put a state that dispersion binds, as it does a large adsorbed molecule, far too high. The methods' agreement is therefore also counted without it."], "members": [{"member": "at neighbouring atoms of two dimers in one row (bare Ge and bare Ge)", "r²SCAN+rVV10": -0.53, "HSE06-D3(BJ)": -0.71, "rev-vdW-DF2": -0.43, "RPBE": 0.39}, {"member": "at the two atoms of one dimer (bare Ge and bare Ge)", "r²SCAN+rVV10": -0.44, "HSE06-D3(BJ)": -0.59, "rev-vdW-DF2": -0.4, "RPBE": 0.15}], "agreement": {"margin": 0.03, "all methods but RPBE": {"on_each_member's_sign": {"agree": 2, "disagree": 0}, "on_each_pair's_order": {"agree": 0, "disagree": 0, "too_close_to_tell": 1}}, "all methods": {"on_each_member's_sign": {"agree": 0, "disagree": 2}, "on_each_pair's_order": {"agree": 0, "disagree": 1}}, "HSE06-D3(BJ) against r²SCAN+rVV10": {"on_each_member's_sign": {"agree": 2, "disagree": 0}, "on_each_pair's_order": {"agree": 1, "disagree": 0}, "mean_difference": -0.165, "mean_absolute_difference_as_percent_of_the_mean_size": 34.0, "mean_absolute_difference_in_changes_between_members_as_percent_of_their_mean_size": 33.3}, "rev-vdW-DF2 against r²SCAN+rVV10": {"on_each_member's_sign": {"agree": 2, "disagree": 0}, "on_each_pair's_order": {"agree": 0, "disagree": 0, "too_close_to_tell": 1}, "mean_difference": 0.07, "mean_absolute_difference_as_percent_of_the_mean_size": 14.4, "mean_absolute_difference_in_changes_between_members_as_percent_of_their_mean_size": 66.7}, "RPBE against r²SCAN+rVV10": {"on_each_member's_sign": {"agree": 0, "disagree": 2}, "on_each_pair's_order": {"agree": 0, "disagree": 1}, "mean_difference": 0.755, "mean_absolute_difference_as_percent_of_the_mean_size": 155.7, "mean_absolute_difference_in_changes_between_members_as_percent_of_their_mean_size": 366.7}}}, {"quantity": "the reaction energy, in eV", "methods_and_checks": ["Plane-wave PAW DFT on slabs in the DFT code, with no zero-point terms. A learned potential proposed the structures, r²SCAN+rVV10 converged them, and any other method is a single point on those. This sort of step missed our check against measurements. Against 3 measured activation energies of hydrides' and HCl's sticking on Si(001) and Ge(001), with zero-point terms added and the lowest of our mechanisms for each, r²SCAN+rVV10 was off by 0.33 eV on average (98% of their mean size), and too low in each. On the same structures the error was 0.26 eV (77%) in HSE06-D3(BJ), 0.21 eV (62%) in rev-vdW-DF2, 0.19 eV (57%) in RPBE. An apparent activation energy of sticking is only a rough measure of the saddle's energy from the gas. RPBE has no dispersion term, so can put a state that dispersion binds, as it does a large adsorbed molecule, far too high. The methods' agreement is therefore also counted without it."], "members": [{"member": "at neighbouring atoms of two dimers in one row (bare Ge and bare Ge)", "r²SCAN+rVV10": -1.53, "HSE06-D3(BJ)": -1.63, "rev-vdW-DF2": -1.2, "RPBE": -0.57}, {"member": "at the two atoms of one dimer (bare Ge and bare Ge)", "note": "In RPBE another of its products lies lower.", "r²SCAN+rVV10": -1.76, "HSE06-D3(BJ)": -1.89, "rev-vdW-DF2": -1.39, "RPBE": -0.77}], "agreement": {"margin": 0.03, "all methods but RPBE": {"on_each_member's_sign": {"agree": 2, "disagree": 0}, "on_each_pair's_order": {"agree": 1, "disagree": 0}}, "all methods": {"on_each_member's_sign": {"agree": 2, "disagree": 0}, "on_each_pair's_order": {"agree": 1, "disagree": 0}}, "HSE06-D3(BJ) against r²SCAN+rVV10": {"on_each_member's_sign": {"agree": 2, "disagree": 0}, "on_each_pair's_order": {"agree": 1, "disagree": 0}, "mean_difference": -0.115, "mean_absolute_difference_as_percent_of_the_mean_size": 7.0, "mean_absolute_difference_in_changes_between_members_as_percent_of_their_mean_size": 13.0}, "rev-vdW-DF2 against r²SCAN+rVV10": {"on_each_member's_sign": {"agree": 2, "disagree": 0}, "on_each_pair's_order": {"agree": 1, "disagree": 0}, "mean_difference": 0.35, "mean_absolute_difference_as_percent_of_the_mean_size": 21.3, "mean_absolute_difference_in_changes_between_members_as_percent_of_their_mean_size": 17.4}, "RPBE against r²SCAN+rVV10": {"on_each_member's_sign": {"agree": 2, "disagree": 0}, "on_each_pair's_order": {"agree": 1, "disagree": 0}, "mean_difference": 0.975, "mean_absolute_difference_as_percent_of_the_mean_size": 59.3, "mean_absolute_difference_in_changes_between_members_as_percent_of_their_mean_size": 13.0}}}]}